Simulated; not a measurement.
{"formula": "Na3Ba2UO6", "space_group": "C2/m", "property": "magnetic ordering temperature, exchange couplings and magnons", "method": {"name": "r²SCAN+U (U = 1 eV on uranium) fit to collinear orders' energies, with a classical Monte Carlo", "program": "The DFT code and UppASD 6.0.2", "known_error": "Our tests had too few crystals with such spins to give its error."}, "notes": ["These values belong to the calculated collinear order, which may well not be the real one, and another order would have others.", "The couplings are from the energies of collinear orders, with the relaxed crystal held. 10 runs were made, in cells of up to 24 atoms. The k-meshes have 20 to 24 points.", "The Curie–Weiss temperature is much rougher than an ordering temperature, and can have the wrong sign where couplings compete.", "With the same couplings, quantum spins S would have mean-field and Curie–Weiss temperatures (S + 1)/S times as large as these classical ones.", "With a U the couplings and magnons may still be too strong. Classical spins order too low, which can hide that in the temperature.", "The remaining notes are on the crystal's structure and ground state.", "The ground state's moments on uranium are the spins alone, without the orbital moments that spin–orbit coupling brings. The real moments on uranium, and their order, may be quite different, or they may vanish.", "In our tests on UO₂, CeO₂ and CeF₃, the gap in r²SCAN+U was about 1 to 3 eV too narrow (against the measured gaps in Chen and Kaltsoyannis, J. Phys. Chem. C 126, 11426, 2022; Lukens et al., Chemical Science, 2023; and Itoh et al., Journal of Luminescence, 2009).", "With spin–orbit coupling a gap in r²SCAN+U is usually too narrow, so it needn't be nearer the real one than the gap without.", "r²SCAN+U can choose the wrong magnetic order, or give one to a crystal that really has none."], "caution": "Some of these results are doubtful; see the notes after them.", "values": {"curie_temperature_K": null}, "structure": {"cell": {"a": 6.38, "b": 11.572, "c": 5.912, "beta": 109.72}, "sites": [["Na", "2a", 0, 0, 0], ["Na", "4g", 0, 0.3685, 0], ["Ba", "4h", 0, 0.1703, 0.5], ["U", "2d", 0, 0.5, 0.5], ["O", "4i", 0.2775, 0, 0.7111], ["O", "8j", 0.2046, 0.3656, 0.7251]], "relaxed_in": "r²SCAN+U (U = 1 eV on uranium)", "starting_structure": "a calculated one from the Alexandria database"}, "ground_state": {"method": "r²SCAN+U", "program": "dft", "energy_above_hull_meV_per_atom": 42, "magnetic_order": "ferromagnetic", "kind_of_order_is_decided_in_this_method": false}, "notes_on_the_results": {"notes": ["Because of the f moments of U, none of the figures below is given as a value.", "They are fitted to E = −Σ J e·e over pairs of unit vectors, so a positive J favours parallel spins. There are 5 couplings, out to 8.1 Å, which take in those of longer bonds. They have as many terms as there are energies, so nothing tests the fit. The spins are U 1.0 μB, by the orders' net moments. Spin–orbit coupling is left out, and the functional describes the f moments of U badly, so what follows may be far from the truth.", "The chief couplings in meV, each with the first atom's number of such neighbours: U–U +0.02 (2 at 5.91 Å), +0.03 (2 at 6.38 Å), +0.02 (4 at 6.61 Å), −0.02 (2 at 7.09 Å), −0.01 (4 at 8.12 Å).", "All of one atom's couplings add up to: U +0.11 meV.", "Cooled in UppASD, the model ends in another collinear order, 0.04 meV per spin below this order. That gain is 42.0% of the cooled state's energy. In that state the U–U pairs at 5.91 Å that are parallel in this order have a mean cosine of −1.00, and the U–U pairs at 8.12 Å that are parallel in this order have a mean cosine of −1.00.", "In a classical Monte Carlo (UppASD) the cooled state orders at 0.54 K, against 0.76 K in mean field. That state isn't the collinear order that was calculated. The Curie–Weiss temperature is +0.44 K for these classical spins.", "The remaining notes are on the crystal's structure and ground state.", "The magnetic order is undecided, since the lowest states are too close to rank with confidence.", "The gap depends on the order: in r²SCAN+U and on the same k-points, another state, with opposed spins and no net moment, has a gap that is 0.10 eV wider."]}, "run_times": {"this_property": ["r²SCAN+U single point, 6 runs (24 atoms, spin-polarised): from 56 s to 1.7 min (both of those: 24 k-points) on 4 vCPUs (Intel Xeon), summing to 7.5 min.", "r²SCAN+U single point, 4 runs (24 atoms, 24 k-points, spin-polarised): 18 to 58 s each on 16 vCPUs (Intel Xeon), summing to 2.0 min.", "UppASD, classical Heisenberg Monte Carlo temperature scan with the model's ground state (1 spin and 7 couplings per cell, supercells of some thousands of spins): 37 s on 16 vCPUs (AMD EPYC).", "Together these used 72 vCPU-minutes."]}}